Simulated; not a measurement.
{"formula": "Sr2CaYS4", "space_group": "P2/m", "property": "electric field gradients and quadrupole couplings", "method": {"name": "r²SCAN", "program": "dft", "known_error": "In our tests on 74 crystals, 83 quadrupole couplings of various elements lay typically 10% from the measured ones, and within 25% four times in five, though small ones can be far off."}, "notes": ["The gradients are for atoms at rest. Vzz is the tensor's principal value of largest size. A coupling is the size of eQVzz/h, for the isotope's tabulated quadrupole moment Q (Stone, IAEA, INDC(NDS)-0833, 2021). A site's number counts its element's sites in the structure's order."], "caution": "Some of these results are doubtful; see the notes after them.", "structure": {"cell": {"a": 7.087, "b": 4.08, "c": 7.145, "beta": 109.2}, "sites": [["Sr", "1a", 0, 0, 0], ["Sr", "1e", 0.5, 0.5, 0], ["Ca", "1f", 0, 0.5, 0.5], ["Y", "1g", 0.5, 0, 0.5], ["S", "2m", 0.2491, 0, 0.7321], ["S", "2n", 0.2606, 0.5, 0.2697]], "relaxed_in": "r²SCAN", "starting_structure": "a calculated one from the Alexandria database"}, "values": {"sites": {"Sr1": {"Vzz_1e21_V_per_m2": -1.34, "asymmetry": 0.36, "isotope": "87Sr", "quadrupole_coupling_size_MHz": 9.88, "highest_NQR_line_MHz": 1.63}, "Sr2": {"Vzz_1e21_V_per_m2": -1.7, "asymmetry": 0.41, "isotope": "87Sr", "quadrupole_coupling_size_MHz": 12.5, "highest_NQR_line_MHz": 2.06}, "Ca": {"Vzz_1e21_V_per_m2": 0.49, "asymmetry": 0.02, "isotope": "43Ca", "quadrupole_coupling_size_MHz": 0.487, "highest_NQR_line_MHz": 0.104}, "Y": {"Vzz_1e21_V_per_m2": 0.81, "asymmetry": 0.56}, "S1": {"Vzz_1e21_V_per_m2": 1.01, "asymmetry": 0.12, "Vzz_axis": "along its bonds to Sr and Y", "isotope": "33S", "quadrupole_coupling_size_MHz": 1.7, "highest_NQR_line_MHz": 0.852}, "S2": {"Vzz_1e21_V_per_m2": -0.99, "asymmetry": 0.3, "Vzz_axis": "along its bonds to Ca and Sr", "isotope": "33S", "quadrupole_coupling_size_MHz": 1.66, "highest_NQR_line_MHz": 0.841}}}, "ground_state": {"method": "r²SCAN", "program": "dft", "energy_above_hull_meV_per_atom": 28, "magnetic_order": "none"}, "notes_on_the_results": {"notes": ["By Löwdin's projections, S1's p orbital along the axis of Vzz holds 1.60 electrons, and the two across it 1.63 each on average; S2's p orbital along the axis of Vzz holds 1.62 electrons, and the two across it 1.60 each on average. These counts move charge from anions to cations, so they compare only between sites with like neighbours, and to about 0.03 electron. In our tests an imbalance of under 0.2 electron followed the gradient poorly.", "At Sr1, Sr2, Ca and Y, a coarser mesh of k-points may change the gradient by up to a quarter, or by 0.04 × 10²¹ V/m² where it is small."]}, "run_times": {"this_property": ["r²SCAN single point with electric field gradients, 2 runs (8 atoms): 12 s (960 k-points) and 22 s (1,920 k-points) on 16 vCPUs (AMD EPYC).", "r²SCAN single point (8 atoms, 432 k-points): 10 s on 16 vCPUs (AMD EPYC).", "Together these used 12 vCPU-minutes."]}}